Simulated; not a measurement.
{"formula": "TlBiCoF6", "space_group": "P3", "property": "refractive index and optical absorption", "method": {"name": "r²SCAN+U by independent particles, moved to HSE06's gap, without excitons, local fields, phonons or spin–orbit coupling", "program": "dft", "known_error": "We have no test on magnets, and in our tests on 54 other crystals with direct gaps over 1.2 eV, it missed the refractive index measured below the gap by 3% on average."}, "notes": ["In a magnet one shift for all transitions is crude, and those within an ion's own shell, which colour many such crystals, are missing. If p, d or f levels of Tl and Bi form a band edge, spin–orbit coupling mixes them, which can brighten a weak or forbidden transition, though not one that parity forbids.", "Spin–orbit coupling, which is left out, narrows the band gap by an estimated 0.54 eV, and may move the onsets by as much.", "The onsets share the error of HSE06's gap. In our tests on 44 magnetic insulators of 3d metals, HSE06 missed the measured gap, mostly an edge of absorption, by 0.7 eV on average, and was usually too wide.", "The remaining notes are on the crystal's structure and ground state.", "In our tests on five chlorides and bromides, the gap in r²SCAN with a U was up to 1.5 eV too narrow. We have tested no fluoride, whose gap may be several eV too narrow.", "With spin–orbit coupling a gap in r²SCAN+U is usually too narrow, so it needn't be nearer the real one than the gap without.", "r²SCAN+U can choose the wrong magnetic order, or give one to a crystal that really has none."], "caution": "The crystal's structure or ground state is in some doubt; see the notes after the results.", "values": {"refractive_index_at_long_wavelengths": 1.7, "electronic_permittivity": 2.91, "refractive_index_at_589_nm": 1.73, "refractive_index_at_589_nm_by_polarisation": {"across c": 1.75, "along c": 1.7}, "birefringence_at_long_wavelengths": 0.043, "birefringence_at_589_nm": 0.046, "abbe_number": 36, "onset_of_direct_absorption_at_1_per_μm_eV": 4.96, "onset_above_band_gap_eV": 0.2, "onset_of_direct_absorption_at_10_per_μm_eV": 5.71, "direct_absorption_at_589_nm_per_μm": 0, "efficiency_of_an_ideal_solar_cell_0.5_μm_thick_by_direct_absorption_percent": 0.0}, "structure": {"cell": {"a": 5.82, "c": 5.147}, "sites": [["Tl", "1a", 0, 0, 0], ["Bi", "1b", "1/3", "2/3", 0.4964], ["Co", "1c", "2/3", "1/3", 0.5907], ["F", "3d", 0.0204, 0.5763, 0.7852], ["F", "3d", 0.3453, 0.0655, 0.3862]], "relaxed_in": "r²SCAN+U (U = 2.3 eV on Co)", "starting_structure": "a calculated one from the Alexandria database"}, "ground_state": {"method": "r²SCAN+U", "program": "dft", "energy_above_hull_meV_per_atom": 72, "magnetic_order": "ferromagnetic", "kind_of_order_is_decided_in_this_method": false}, "notes_on_the_results": {"notes": ["Every transition is moved up by 0.97 eV, which makes the least direct gap 4.90 eV, as in HSE06. The band gap in HSE06 is 4.76 eV, and without phonons nothing is absorbed between the two.", "The transition across r²SCAN+U's least direct gap, at M, is forbidden or nearly so: its Kane energy 2|p|²/m is under 0.01 eV. The first transition at that point whose mean Kane energy is 1 eV or more lies 1.34 eV higher.", "The polarisations' onsets lie close together: their spread, from where one reaches 1 per μm to where all do, is 0.02 eV.", "Up to 12 eV, the mean ε₂, smoothed by 0.1 eV, has a peak of 4.1 at 8.8 eV.", "The remaining notes are on the crystal's structure and ground state.", "The magnetic order is undecided, since the lowest states are too close to rank with confidence.", "The gap depends on the order: in r²SCAN+U and on the same k-points, another state, with opposed spins and no net moment, has a gap that is 0.10 eV wider."]}, "run_times": {"this_property": ["HSE06 single point with band energies (9 atoms, 4×4×4 k-mesh, bands at 2 k-points, spin-polarised): 25 s on 16 vCPUs (AMD EPYC).", "r²SCAN+U single point with independent-particle optics (9 atoms, 384 k-points, 82 bands, k·p interpolation between the k-points, spin-polarised): 51 s on 16 vCPUs (Intel Xeon).", "r²SCAN+U single point with independent-particle optics (9 atoms, 384 k-points, 1 k-point for the optics, 23 empty bands, spin-polarised): 65 s on 16 vCPUs (Intel Xeon).", "Together these used 38 vCPU-minutes."]}}